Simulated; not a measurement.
{"fragment": "SiFI", "formula": "SiFI", "face": "Ti₅Si₃(0001)", "about": "Part of a network of reactions for the thermal atomic layer deposition of Ti5Si3 on itself. The slab was cut from the crystal at rev-vdW-DF2's lattice (a = 7.444, c = 5.105 Å), and is 7.7 Å thick, with its lowest 53% of atoms held and Si and Ti outermost. In rev-vdW-DF2 it had the lowest surface energy of 13 endings of 3 low-index faces that aren't polar, each in its smallest cell, at chemical potentials midway between those of the film's equilibria with its two neighbouring solids. It's a magnet in rev-vdW-DF2, with up to 0.3 μB on an atom, and the learned potentials that proposed its structures take no spin. In rev-vdW-DF2's tests of this slab with Cl, CO and an adatom, a finer k-mesh than the energies' moved an energy of adsorption by up to 0.005 eV (0.2%), and more held layers by 0.08 eV (3.8%), where the percentages are of those energies' mean size. The moments lie in the slab's held underside, and the calculated crystal has none. They vary by a few μB a cell with the method and the k-mesh, at little cost in energy. r²SCAN+rVV10 would make the clean slab a stronger magnet, and 10 meV an atom lower than without spin, but that state isn't used.", "method": "Plane-wave PAW DFT. rev-vdW-DF2 made the structures and vibrations, from starts that learned potentials proposed, and r²SCAN+rVV10, optB88-vdW and RPBE are single points on those structures. optB88-vdW is close kin to rev-vdW-DF2, so their agreement shows little, and RPBE has no dispersion, so it binds large fragments too weakly. A star marks what is adsorbed. Each fragment is alone in its cell on a clean face, where a film that grows is crowded and rough. Energies are electronic, with no zero-point energy unless they say so. The slab is Ti54Si36, with its lowest 48 atoms held, in a cell of 1.44 nm² by 25 Å, with a dipole correction. Its k-mesh is 2×2 shifted for structures and 3×3 shifted for energies, which are extrapolated from a Gaussian smearing of 0.2 eV. Each energy had a search for lower electronic states. rev-vdW-DF2's also tested for a magnet, and the other methods have spin only where it found one. Free molecules and solids were relaxed in rev-vdW-DF2 too, in cells and meshes of their own, and each method has one cutoff for them and the slab. Atoms count as bonded within 1.22 times the sum of their covalent radii plus 0.1 Å, and hollows of different stacking aren't told apart. Wavenumbers are with the slab held still, so by the reduced mass the stretch of a bond to one of its atoms is too low, by up to about half where that atom is much the lighter.", "search": "The learned potential PET-MAD relaxed 112 starts, which were made by docking it at random sites. It then tried 64 changes to the lowest. Another learned potential relaxed 144 more starts. DFT relaxed 2 of the proposed structures.", "known_errors": ["Against 9 binding energies of H, O and small molecules on Ru, Rh and Ir, derived from measurements, the mean absolute error was 0.33 eV (29% of the mean size) in rev-vdW-DF2, 0.49 (43%) in r²SCAN+rVV10, 0.33 (29%) in optB88-vdW and 0.29 (25%) in RPBE. In rev-vdW-DF2, all of them were too strong. RPBE's error is mostly that of NH₃ and two alkanes, which it binds too weakly or not at all. In rev-vdW-DF2, 7 differences between them of over 0.2 eV (0.61 on average) were 25% off, and 100% had the right sign. So rev-vdW-DF2 missed our pass mark (0.2 eV and 25%, with differences under 50% off and 85% right in sign). Trends between faces are barely tested. No measured case had a halogen, a precursor or a large ligand, or was on Mo or a compound.", "A random 75 early fragments were searched again, about three times as hard and from another seed. In rev-vdW-DF2 that found a state over 0.1 eV lower (3% of a mean formation energy) in 6 of them, by at most 0.8 eV. The larger ones among them had had about 50 to 65 starts on PET-MAD, where later ones have 112."], "first_starts_that_became_something_else_on_PET-MAD": {"SiF* + I*": 22, "F* + I* + Si*": 10}, "formation_energy_eV": {"reaction": "HF(g) + SiH4(g) + HI(g) → SiFI* + 3 H2(g)", "rev-vdW-DF2": -3.88, "r²SCAN+rVV10": -3.96, "optB88-vdW": -3.9, "RPBE": -2.81, "range": "1.15 eV, 32% of their mean size (0.08 eV without RPBE)", "signs": "agree"}, "in_rev-vdW-DF2": {"bonded": "F to 1 Ti; Si to 3 Ti; I to 1 Ti", "bonds_to_the_slab_Å": {"F1–Ti(s)": [2.13], "Si2–Ti(s)": [2.42, 2.69, 2.8], "I3–Ti(s)": [2.88]}, "own_bonds_Å": {"F1–Si2": 1.76, "Si2–I3": 2.6}, "bader_charge_e": -0.95, "bader_charges_e": {"F1": -0.86, "Si2": 0.35, "I3": -0.43}, "work_function_eV": {"clean": 4.54, "with_it": 4.69}, "d_band_centre_of_the_bonded_atoms_when_clean_eV": 0.95, "moment_of_the_cell_μB": {"clean": 2.07, "with_it": 2.07}, "largest_move_of_a_slab_atom_Å": 0.15, "wavenumbers_cm-1": "42 59 96 170 183 208 256 314 547", "poses_and_their_eV_above_it_on_the_structures_mesh": [["F to 1 Ti; Si to 3 Ti; I to 1 Ti", 0.0], ["Si to 1 Si and 2 Ti; I to 2 Ti", 0.69]], "structure_Å": "F1 0.00 0.00 2.05; Si2 1.62 -0.60 1.74; I3 1.23 -2.94 2.81; Ti(s) -0.27 0.03 -0.07; Ti(s) 1.34 -2.72 -0.07; Ti(s) 2.95 0.05 -0.17"}, "doubts": ["Some of these results are doubtful; see the notes after them."], "notes_on_the_results": {"doubts": ["It has no spin in r²SCAN+rVV10, which would make the slab a stronger magnet. Its energy includes rev-vdW-DF2's change with spin less the clean slab's, of -0.01 eV.", "It had the program's warning on its electronic state: unconfirmed state."]}, "run_times": ["a search for a fragment's poses with the learned potential PET-MAD (93 atoms): 436 s on 16 vCPUs (AMD EPYC).", "relaxations with a learned potential, and not DFT (93 atoms): 19 s on one shared H100.", "rev-vdW-DF2 relaxation of a slab, 3 runs (90 to 93 atoms): 360 to 1,135 s each on 16 vCPUs (AMD EPYC, Intel Xeon).", "rev-vdW-DF2 single point on a slab, with a search for lower electronic states, 5 runs (90 to 93 atoms): 38 to 9,352 s each on 16 vCPUs (AMD EPYC, Intel Xeon).", "r²SCAN+rVV10 single point on a slab, with a search for lower electronic states, 2 runs (90 to 93 atoms): 333 to 334 s each on 16 vCPUs (Intel Xeon).", "optB88-vdW single point on a slab, with a search for lower electronic states, 2 runs (90 to 93 atoms): 889 to 2,451 s each on 16 vCPUs (AMD EPYC, Intel Xeon).", "RPBE single point on a slab, with a search for lower electronic states, 2 runs (90 to 93 atoms): 1,175 to 2,559 s each on 16 vCPUs (AMD EPYC, Intel Xeon).", "rev-vdW-DF2 force constants of an adsorbate by finite differences in the DFT code (93 atoms): 1,837 s on 16 vCPUs (Intel Xeon)."]}